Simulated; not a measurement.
{"formula": "Ba2IrInN", "space_group": "P4/mmm", "property": "magnetic ground state among collinear orders", "method": {"name": "r²SCAN+rVV10", "program": "dft", "known_error": "On metals with no moment on V to Ni or in an f shell in our tests, it told rightly whether a magnet has a net moment or is an antiferromagnet in 4 of 7, gave moments to 7 of 18 that have no magnetic order, and made weak magnets' moments several times too large. Its competing phases and elements may have used any of our builds. Put on one zero, their energies agreed within 0.13 meV per atom in nine of ten, but about one magnetic run in fifty ended in another state."}, "notes": ["The moments are spins alone, and a site's is that within a sphere whose radius is about 0.4 of its atom's shortest bond.", "The values leave out spin–orbit coupling."], "caution": "Some of these results are doubtful; see the notes after them.", "structure": {"cell": {"a": 5.949, "c": 3.749}, "sites": [["Ba", "2e", 0, 0.5, 0.5], ["Ir", "1a", 0, 0, 0], ["In", "1c", 0.5, 0.5, 0], ["N", "1b", 0, 0, 0.5]], "relaxed_in": "r²SCAN+rVV10", "starting_structure": "a calculated one from the Alexandria database"}, "values": {"magnetic_order": "antiferromagnetic", "kind_of_order_is_decided_in_this_method": false, "net_moment_μB_per_formula_unit": 0.0, "site_moments_μB": {"In": [0.18, -0.18]}, "list_of_orders": [{"order": "spins opposed in all of the In–In pairs at 3.75 Å and half at 5.94 Å", "energy_meV_per_magnetic_atom": -4.6}, {"order": "the ground state's order (spins opposed in none of the In–In pairs at 3.75 Å and half at 5.94 Å)", "energy_meV_per_magnetic_atom": -4.0}, {"order": "no moments", "energy_meV_per_magnetic_atom": 0}]}, "ground_state": {"method": "r²SCAN+rVV10", "program": "dft", "energy_above_hull_meV_per_atom": 99}, "notes_on_the_results": {"notes": ["By their coarse meshes of k-points, the list's energies can be several meV off.", "The magnetic order is undecided, since the lowest states are too close to rank with confidence. The values are for one of them. Spins are parallel out to 3.75 Å, and opposed in half of the In–In pairs at 5.95 Å and in half at 7.03 Å. The spins form alternating (100) layers, 5.9 Å apart. Only some starts reach its moments, and DFT often gives such a metal moments that the real one lacks, so this one's may not be real.", "This is the lowest state found from seven collinear starts. The list's distances and energies, per In, are from rougher runs with fewer k-points, on the structure relaxed from parallel spins. With the two compared states relaxed and with the full k-points, this state lies 3.6 meV per In below the state without moments. The order that is lowest in the list ends 2.3 meV per In above this one."]}}